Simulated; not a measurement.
{"film": "amorphous SiOCN with 11% H", "guest": "Bi", "method": "Plane-wave PAW DFT in our DFT code, at Γ, in fixed periodic cells with one added atom of the guest. Many starts were proposed by a learned potential, and r²SCAN found every structure here, with a cutoff of 330 eV, coarse grids and a held total spin. Energies are single points at those structures, with a free spin and the program's search for lower electronic states, in r²SCAN, r²SCAN+rVV10 and PBEsol at 570 eV, and in HSE06 and DD-PBE0 at 510 eV. (The cutoffs are smooth, and the program's warnings quote their upper ends, 10% higher.) Another method may prefer another site, spin or path than r²SCAN's. DD-PBE0 is PBE0 with 1/ε∞ of exact exchange, here 0.36. A full shell with a wide gap was tested for a magnetic state only in r²SCAN. There is no spin–orbit coupling, and no thermal or zero-point term. A cell's highest filled and lowest empty Kohn–Sham levels are given where they lie at the guest, shifted for its images, which can put them outside the gap.", "cells": "The film is modelled by 5 periodic cells, with no surface, which were chosen from 12 for a low energy and a wide gap. Each was built from chosen groups, with no dangling bond, by Wooten, Winer and Weaire's bond switching on our own rough springs, at a chosen 2.25 g/cm³, so its chemistry is assumed, and a deposited film has more defects. The learned potential PET-MAD-S 1.6 then relaxed each, with or without a brief anneal, and kept whichever of 40 or more local disturbances lowered it, and r²SCAN+rVV10 relaxed it to zero stress. This record uses 3 of them.", "check_against_measurements": "We found no measured energy of solution or charge level to check these against. Ten ions' bonds in silica, two silicate glasses and As₂Se₃ were a mean of 3.7% from those in X-ray absorption, and mostly too long, which missed our mark of 3%. The measured ions have compensating charges nearby, which these lack, and six are in a glass of another composition.", "known_errors": "Cells scatter by a median 0.14 eV, and in 10 trials another seed's first search moved the stablest energy by a mean of 0.15 eV (each about 6% of a typical one), and at worst by 0.65 eV. In cells four times as large, 9 energies at charge +1 moved by a mean of 0.02 eV (about 1%), 16 at +2 by 0.10 eV (2%), and 10 at higher charges by 0.25 eV (5%), and at worst by 0.53 eV. About a tenth of charged sites have a potential that is centred away from the guest, and can be further off. VASP's r²SCAN, at the same structures, differed from 21 energies of solution by a mean of 0.04 eV (1.5%). A search twice as hard found a site over 0.1 eV lower for 16 of 81 charges, and ended that much higher for 3. Real films have rarer and deeper sites, and other defects, than a few small cells do, and their density may differ.", "film_alone": {"atoms_in_a_cell": {"Si": 40, "O": 40, "N": 18, "C": 10, "H": 14}, "density_g_per_cm3": 2.35, "r²SCAN_permittivity_at_Γ_as_a_median_of_three_cells": {"static": 4.79, "optical": 2.75}, "gap_at_Γ_eV": {"r²SCAN": 4.75, "r²SCAN+rVV10": 4.66, "PBEsol": 4.15, "HSE06": 5.63, "DD-PBE0": 7.36}}, "definitions": "An energy of solution is that of moving one atom from its own crystal (rhombohedral Bi, relaxed in each semilocal method on a dense mesh), or from the vacuum, to the lowest site found in a cell. Any electrons go to or from the middle of that method's gap. A real contact sets another Fermi level, and each eV higher adds the charge × 1 eV, so a negative energy needn't mean that the metal dissolves. A charge is the whole cell's, and needn't be the guest's oxidation state. Its images are corrected by Kumagai and Oba's scheme. Charges from −1 to +3 were tried. A learned potential relaxed over 100 starts in a cell, in its voids and its bonds, and at each charge r²SCAN relaxed the lowest few and some others. In cell 2 r²SCAN also started from low sites found there for Tl. In cell 1 r²SCAN also started from low sites found there for Tl. The guest replaces no atom, so a slow reaction with the film could end lower. A charge has values only if r²SCAN leaves no loose electron, hole or spin in the film in at least half of the cells, though the film's own bonds may take up or give a pair of electrons. A level under 0 or over the gap lies in a band. Two of the film's atoms count as bonded up to 0.33 Å over their covalent radii's sum, unless both are Si, Ge, B or P and they share two or more N, O or C neighbours. A bond is listed as broken or made only if their distance also changes by over 0.5 Å, and a metal's contacts with metals, Si or Ge aren't listed.", "stablest_charge_at_mid-gap": {"r²SCAN": "0", "r²SCAN+rVV10": "0", "PBEsol": "0", "HSE06": "0", "DD-PBE0": "0"}, "its_mean_energy_of_solution_eV": {"from_its_crystal": {"r²SCAN": 1.56, "r²SCAN+rVV10": 1.4, "PBEsol": 1.85}, "from_the_free_atom": {"r²SCAN": -0.72, "r²SCAN+rVV10": -1.15, "PBEsol": -1.06, "HSE06": -0.54, "DD-PBE0": -0.56}}, "references'_moments_μB": {"the_free_atom": 3.0}, "mean_charge_levels_over_the_valence_edge_eV": {"r²SCAN": {"+3/+2": -0.09, "+2/+1": 0.13, "+1/0": 1.63, "0/−1": 3.33}, "r²SCAN+rVV10": {"+3/+2": -0.13, "+2/+1": 0.18, "+1/0": 1.64, "0/−1": 3.3}, "PBEsol": {"+3/+2": -0.09, "+2/+1": 0.15, "+1/0": 1.49, "0/−1": 2.89}, "HSE06": {"+3/+2": 0.63, "+2/+1": 0.72, "+1/0": 2.26, "0/−1": 4.01}, "DD-PBE0": {"+3/+2": 1.56, "+2/+1": 1.6, "+1/0": 3.17, "0/−1": 5.04}}, "methods_agree_on": {"the_stablest_charge": true, "the_sign_from_its_crystal": true, "the_sign_from_the_free_atom": true}, "by_charge": {"−1": {"mean_from_its_crystal_eV": {"r²SCAN": 2.52, "r²SCAN+rVV10": 2.37, "PBEsol": 2.66}, "mean_from_the_free_atom_eV": {"r²SCAN": 0.23, "r²SCAN+rVV10": -0.18, "PBEsol": -0.24, "HSE06": 0.65, "DD-PBE0": 0.8}, "r²SCAN_lowest_sites": {"cell 1": {"from_its_crystal_eV": 2.97, "the_same_in_VASP_6.6.1_eV": 2.96, "charge_correction_in_that_eV": 0.39, "film's_bonds_changed": {"broken": {"Si–C": 1}}, "neighbours_Å": "C 2.33, Si 2.51", "guest's_Bader_charge_e": -0.06, "cell's_moment_μB": 0, "highest_filled_level": {"over_the_film's_valence_edge_eV": 4.07, "share_on_the_guest": 0.61}, "atoms_within_3.6_Å_of_the_guest_xyz": "C -1.64 0.55 -1.56; Si -0.06 2.40 0.74; H -1.98 -0.41 -1.91; H -2.45 1.00 -1.00; O 0.33 -1.12 -2.90; H -2.74 -1.41 0.98; N 1.42 2.60 1.61; H 2.27 2.28 1.17; Si -1.19 1.57 -2.99"}, "cell 2": {"from_its_crystal_eV": 3.18, "charge_correction_in_that_eV": 0.37, "film's_bonds_changed": {"broken": {"N–H": 1}}, "neighbours_Å": "H 1.80, N 2.35", "guest's_Bader_charge_e": 0.32, "cell's_moment_μB": 0, "highest_filled_level": {"over_the_film's_valence_edge_eV": 3.52, "share_on_the_guest": 0.5}, "atoms_within_3.6_Å_of_the_guest_xyz": "H -1.12 -1.17 -0.80; N 1.88 -0.76 -1.19; H 0.83 -1.31 2.07; H -2.04 1.08 -1.91; O 2.86 0.73 0.74; H -0.48 -3.13 0.71; Si 3.23 0.17 -0.74; Si 1.77 -0.96 -2.85; N 0.92 -1.45 3.10"}, "cell 3": {"from_its_crystal_eV": 1.4, "charge_correction_in_that_eV": 0.36, "film's_bonds_changed": {"broken": {"Si–C": 1}}, "neighbours_Å": "C 2.33, Si 2.59, Si 2.91", "guest's_Bader_charge_e": 0.18, "cell's_moment_μB": 0, "highest_filled_level": {"over_the_film's_valence_edge_eV": 2.89, "share_on_the_guest": 0.5}, "atoms_within_3.6_Å_of_the_guest_xyz": "C 1.03 1.54 1.41; Si 2.12 0.42 -1.42; H 1.53 2.19 0.69; H 1.81 0.95 1.90; Si -2.29 1.65 -0.71; O -1.35 2.78 0.10; O -3.04 0.71 0.46; O 2.16 -0.75 -2.58; O -1.71 -1.21 2.75; O 3.44 0.40 -0.42"}}}, "0": {"mean_from_its_crystal_eV": {"r²SCAN": 1.56, "r²SCAN+rVV10": 1.4, "PBEsol": 1.85}, "mean_from_the_free_atom_eV": {"r²SCAN": -0.72, "r²SCAN+rVV10": -1.15, "PBEsol": -1.06, "HSE06": -0.54, "DD-PBE0": -0.56}, "r²SCAN_lowest_sites": {"cell 1": {"from_its_crystal_eV": 1.91, "the_same_in_VASP_6.6.1_eV": 1.91, "film's_bonds_changed": {"broken": {"Si–C": 1}}, "neighbours_Å": "C 2.26, Si 2.60", "guest's_Bader_charge_e": 0.44, "cell's_moment_μB": 1.0, "guest's_Hirshfeld_moment_μB": 0.79, "highest_filled_level": {"over_the_film's_valence_edge_eV": 1.5, "share_on_the_guest": 0.67}, "lowest_empty_level": {"over_the_film's_valence_edge_eV": 3.17, "share_on_the_guest": 0.63}, "atoms_within_3.6_Å_of_the_guest_xyz": "C -1.60 0.57 -1.49; Si 0.01 2.48 0.77; H -2.01 -0.37 -1.85; H -2.38 1.07 -0.92; O 0.42 -1.11 -2.80; H -2.70 -1.53 1.00; N 1.48 2.60 1.64; H 2.34 2.29 1.21; Si -1.14 1.58 -2.96; O -1.08 2.75 1.98"}, "cell 2": {"from_its_crystal_eV": 2.18, "film's_bonds_changed": {"broken": {"C–H": 1}}, "neighbours_Å": "H 1.81, C 2.31", "guest's_Bader_charge_e": 0.75, "cell's_moment_μB": 1.0, "guest's_Hirshfeld_moment_μB": 0.81, "highest_filled_level": {"over_the_film's_valence_edge_eV": 1.53, "share_on_the_guest": 0.65}, "lowest_empty_level": {"over_the_film's_valence_edge_eV": 3.25, "share_on_the_guest": 0.62}, "atoms_within_3.6_Å_of_the_guest_xyz": "H 0.06 -1.76 0.43; C -1.64 -0.27 -1.60; H -2.08 0.73 -1.71; H 2.39 -2.07 0.24; O -0.05 -2.15 -2.39; O -2.22 2.06 1.15; Si -0.91 -0.96 -3.14; Si -2.99 -1.42 -1.15"}, "cell 3": {"from_its_crystal_eV": 0.57, "film's_bonds_changed": {"broken": {"Si–C": 1}}, "neighbours_Å": "C 2.29, Si 2.62", "guest's_Bader_charge_e": 0.49, "cell's_moment_μB": 1.0, "guest's_Hirshfeld_moment_μB": 0.78, "highest_filled_level": {"over_the_film's_valence_edge_eV": 1.55, "share_on_the_guest": 0.68}, "lowest_empty_level": {"over_the_film's_valence_edge_eV": 3.21, "share_on_the_guest": 0.63}, "atoms_within_3.6_Å_of_the_guest_xyz": "C 0.96 1.80 1.03; Si 1.83 0.49 -1.81; H 1.86 1.39 1.50; H 1.27 2.45 0.22; O -1.69 2.68 -0.46; O -2.03 -1.12 2.33; O 3.17 0.42 -0.86; O -3.33 0.74 -0.04; O 1.75 -0.67 -2.95; Si -2.87 1.82 -1.18"}}}, "+1": {"mean_from_its_crystal_eV": {"r²SCAN": 2.3, "r²SCAN+rVV10": 2.09, "PBEsol": 2.43}, "mean_from_the_free_atom_eV": {"r²SCAN": 0.02, "r²SCAN+rVV10": -0.46, "PBEsol": -0.47, "HSE06": 0.02, "DD-PBE0": -0.05}, "r²SCAN_lowest_sites": {"cell 1": {"from_its_crystal_eV": 2.59, "the_same_in_VASP_6.6.1_eV": 2.61, "charge_correction_in_that_eV": 0.33, "film's_bonds_changed": {"broken": {"Si–N": 1, "N–H": 1}, "made": {"Si–H": 1}}, "neighbours_Å": "N 2.17, N 2.18, O 2.46", "guest's_Bader_charge_e": 1.82, "cell's_moment_μB": 0, "lowest_empty_level": {"over_the_film's_valence_edge_eV": 2.17, "share_on_the_guest": 0.54}, "atoms_within_3.6_Å_of_the_guest_xyz": "N 0.39 -2.14 -0.04; N -0.24 0.27 -2.15; O -2.43 -0.16 0.36; O 1.69 -1.21 2.09; O 2.31 -0.35 -1.80; Si 1.84 -2.34 0.88; Si 1.27 0.03 -3.00; O -0.05 0.26 3.30; Si -0.39 -3.09 -1.27; O 0.69 3.02 1.44; O -1.73 -2.32 -1.84; Si -1.66 1.03 -2.82; Si -3.43 0.96 -0.47"}, "cell 2": {"from_its_crystal_eV": 2.72, "charge_correction_in_that_eV": 0.33, "film's_bonds_changed": "none", "neighbours_Å": "N 2.41", "guest's_Bader_charge_e": 0.74, "cell's_moment_μB": 2.0, "guest's_Hirshfeld_moment_μB": 1.65, "highest_filled_level": {"over_the_film's_valence_edge_eV": -0.21, "share_on_the_guest": 0.73}, "lowest_empty_level": {"over_the_film's_valence_edge_eV": 1.85, "share_on_the_guest": 0.71}, "atoms_within_3.6_Å_of_the_guest_xyz": "N 1.01 -0.47 2.13; O -1.99 1.59 -1.38; O -3.23 -0.14 0.12; Si -0.16 0.31 3.36; O -1.72 0.06 3.01; Si 1.27 -2.22 2.41; H -0.62 -0.62 -3.45; Si 2.57 0.39 2.43"}, "cell 3": {"from_its_crystal_eV": 1.58, "charge_correction_in_that_eV": 0.32, "film's_bonds_changed": {"broken": {"Si–C": 1}}, "neighbours_Å": "C 2.23, O 2.43, Si 2.71", "guest's_Bader_charge_e": 0.99, "cell's_moment_μB": 0, "lowest_empty_level": {"over_the_film's_valence_edge_eV": 1.74, "share_on_the_guest": 0.57}, "atoms_within_3.6_Å_of_the_guest_xyz": "C 1.34 1.30 1.22; O -1.42 1.92 -0.48; H 1.97 0.60 1.76; Si 2.02 0.04 -1.81; H 1.96 1.87 0.53; O -3.20 0.17 -0.09; Si -2.74 1.22 -1.23; O -1.80 -1.65 2.32; Si 0.41 2.38 2.37; O 3.29 -0.06 -0.79; O -1.13 2.67 1.95; O 1.82 -1.24 -2.77"}}}, "+2": {"mean_from_its_crystal_eV": {"r²SCAN": 4.54, "r²SCAN+rVV10": 4.24, "PBEsol": 4.36}, "mean_from_the_free_atom_eV": {"r²SCAN": 2.26, "r²SCAN+rVV10": 1.69, "PBEsol": 1.46, "HSE06": 2.12, "DD-PBE0": 2.04}, "r²SCAN_lowest_sites": {"cell 1": {"from_its_crystal_eV": 4.72, "the_same_in_VASP_6.6.1_eV": 4.77, "charge_correction_in_that_eV": 1.27, "film's_bonds_changed": "none", "neighbours_Å": "N 2.51, N 2.59, O 2.65", "guest's_Bader_charge_e": 1.38, "cell's_moment_μB": 1.0, "guest's_Hirshfeld_moment_μB": 0.76, "highest_filled_level": {"over_the_film's_valence_edge_eV": -0.49, "share_on_the_guest": 0.65}, "lowest_empty_level": {"over_the_film's_valence_edge_eV": 1.1, "share_on_the_guest": 0.57}, "atoms_within_3.6_Å_of_the_guest_xyz": "N -0.22 -2.50 -0.18; N -0.62 -0.70 -2.42; O 0.28 2.38 1.12; O 1.26 -1.78 1.80; H -1.00 -2.62 0.48; O -0.51 -0.36 2.98; O -2.94 -0.84 0.11; Si -0.74 -2.46 -1.88; O 2.64 1.38 1.13; O 2.04 -0.97 -2.25; Si 1.35 -2.92 0.60; O -1.55 3.11 -0.34; Si 0.94 -0.64 -3.37; Si 1.75 2.54 1.82"}, "cell 2": {"from_its_crystal_eV": 4.45, "charge_correction_in_that_eV": 1.26, "film's_bonds_changed": "none", "neighbours_Å": "O 2.47, O 2.47, O 2.53, O 2.54", "guest's_Bader_charge_e": 1.51, "cell's_moment_μB": 1.0, "guest's_Hirshfeld_moment_μB": 0.78, "highest_filled_level": {"over_the_film's_valence_edge_eV": -0.8, "share_on_the_guest": 0.65}, "lowest_empty_level": {"over_the_film's_valence_edge_eV": 0.95, "share_on_the_guest": 0.67}, "atoms_within_3.6_Å_of_the_guest_xyz": "O 1.71 -1.12 1.38; O 0.62 -2.23 -0.87; O -0.59 2.31 0.85; O -1.69 -0.78 -1.73; O -1.84 1.69 -1.43; O 2.31 1.31 1.22; O 2.91 -0.23 -0.67; Si 2.98 -0.16 0.96; O 0.69 -0.70 -2.99; Si -2.01 2.56 -0.06; Si 0.54 -2.24 -2.54; N -1.81 -2.92 -0.03; Si -2.34 0.56 -2.50; Si -0.17 -3.47 -0.02; Si -2.15 -2.37 -1.65"}, "cell 3": {"from_its_crystal_eV": 4.46, "charge_correction_in_that_eV": 1.3, "film's_bonds_changed": "none", "neighbours_Å": "N 2.33, O 2.39", "guest's_Bader_charge_e": 1.41, "cell's_moment_μB": 1.0, "guest's_Hirshfeld_moment_μB": 0.77, "highest_filled_level": {"over_the_film's_valence_edge_eV": -1.1, "share_on_the_guest": 0.61}, "lowest_empty_level": {"over_the_film's_valence_edge_eV": 0.67, "share_on_the_guest": 0.62}, "atoms_within_3.6_Å_of_the_guest_xyz": "N -2.25 -0.54 0.26; O -0.71 2.18 0.65; H 0.75 0.30 2.61; H -2.68 -0.26 -0.62; O 2.72 -0.57 -0.71; O 1.84 1.72 -1.64; O 1.94 2.07 1.11; O 1.68 -2.60 0.26; Si -2.22 -2.31 0.59; O -1.31 -2.93 -0.63; Si 0.64 3.10 0.97; O -1.70 -1.99 2.12; Si 2.68 0.37 -2.05; Si -3.11 0.38 1.62; O -2.04 0.80 2.80"}}}, "+3": {"mean_from_its_crystal_eV": {"r²SCAN": 7.01, "r²SCAN+rVV10": 6.69, "PBEsol": 6.54}, "mean_from_the_free_atom_eV": {"r²SCAN": 4.73, "r²SCAN+rVV10": 4.15, "PBEsol": 3.63, "HSE06": 4.3, "DD-PBE0": 4.16}, "r²SCAN_lowest_sites": {"cell 1": {"from_its_crystal_eV": 7.62, "the_same_in_VASP_6.6.1_eV": 7.73, "charge_correction_in_that_eV": 2.83, "film's_bonds_changed": "none", "neighbours_Å": "O 2.32, O 2.42, N 2.43, O 2.46", "guest's_Bader_charge_e": 2.0, "cell's_moment_μB": 0, "lowest_empty_level": {"over_the_film's_valence_edge_eV": -0.13, "share_on_the_guest": 0.57}, "atoms_within_3.6_Å_of_the_guest_xyz": "O -0.12 -0.15 2.31; O -2.34 -0.47 -0.39; N 0.17 -2.29 -0.79; O 1.60 -1.47 1.14; O 0.68 2.59 0.62; H -0.58 -2.71 -0.23; N -0.18 -0.47 -3.06; Si 1.79 -2.69 -0.03; Si 1.14 -1.30 2.76; Si -0.29 -2.18 -2.53; O 3.07 1.61 0.51; Si -3.17 -1.28 0.90"}, "cell 2": {"from_its_crystal_eV": 7.08, "charge_correction_in_that_eV": 2.73, "film's_bonds_changed": {"broken": {"Si–C": 1}, "made": {"Si–O": 1}}, "neighbours_Å": "N 2.29, C 2.37, O 2.50, O 2.68", "guest's_Bader_charge_e": 1.62, "cell's_moment_μB": 0, "lowest_empty_level": {"over_the_film's_valence_edge_eV": -0.41, "share_on_the_guest": 0.53}, "atoms_within_3.6_Å_of_the_guest_xyz": "N 0.55 -2.12 -0.68; C 1.94 0.16 -1.36; O -0.50 -0.43 -2.41; O 0.06 -0.42 2.65; H -1.96 1.14 1.54; Si 0.81 0.53 -2.76; Si 2.35 -1.58 -0.80; H -1.32 2.63 -0.29; O 1.40 2.60 -0.47; Si -0.19 -2.08 -2.33; O 2.84 -1.34 0.72; H -0.94 2.56 1.90; O 0.23 2.02 -2.69; C -1.62 1.82 2.34; O -0.26 -2.87 1.81; Si 2.79 1.79 -0.92; Si 0.18 -3.52 0.39"}, "cell 3": {"from_its_crystal_eV": 6.33, "charge_correction_in_that_eV": 2.3, "film's_bonds_changed": {"broken": {"Si–O": 3, "Si–N": 2}, "made": {"Si–O": 4, "Si–N": 1}}, "neighbours_Å": "O 2.08, N 2.15, O 2.60, N 2.64", "guest's_Bader_charge_e": 1.9, "cell's_moment_μB": 0, "lowest_empty_level": {"over_the_film's_valence_edge_eV": 1.6, "share_on_the_guest": 0.47}, "atoms_within_3.6_Å_of_the_guest_xyz": "O 0.75 1.17 1.56; N -1.92 -0.57 0.77; H 0.63 -2.37 0.62; O 0.88 1.44 -1.97; N -1.18 2.27 -0.63; C 0.18 -2.46 1.62; O -1.02 -0.33 -2.83; H 0.75 -1.82 2.30; N 1.53 -1.05 -2.46; Si 0.53 0.20 -3.06; Si -1.68 -1.99 1.70; Si -0.08 1.60 2.87; Si 0.04 2.84 -1.75; N -1.63 2.15 2.24; H 1.19 -1.99 -2.67; Si -3.51 0.00 0.52; Si -1.48 3.11 0.88"}}}}, "run_times": ["relaxations with a learned potential, and not DFT, 30 runs (123 atoms): 4 to 35 s each on one shared H100.", "relaxations at each charge, in r²SCAN at the searches' cutoff, in our DFT code, 3 runs (123 atoms): 169 to 197 s each on one H100.", "relaxations at each charge, in r²SCAN at the searches' cutoff, in our DFT code, 10 runs (123 atoms): 85 to 557 s each on 4 vCPUs (AMD EPYC 9755).", "single points in r²SCAN, then r²SCAN+rVV10, then PBEsol, with the search for lower states, in our DFT code, 18 runs (122 to 123 atoms): 45 to 453 s each on 8 vCPUs (AMD EPYC, AMD EPYC 9755).", "single points in HSE06, then DD-PBE0, with the search for lower states, in our DFT code, 3 runs (122 atoms): 16 to 19 s each on one H200.", "relaxations of the film with the guest taken out, in r²SCAN at the searches' cutoff, in our DFT code, 3 runs (122 atoms): 351 to 678 s each on 4 vCPUs (AMD EPYC 9755).", "single points in r²SCAN, with the search for lower states, in our DFT code, 3 runs (122 atoms): 48 to 176 s each on 8 vCPUs (AMD EPYC 9755).", "single points in HSE06, then DD-PBE0, with the search for lower states, in our DFT code, 6 runs (123 atoms): 249 to 842 s each on 16 vCPUs (AMD EPYC 9755, Intel Xeon Platinum 8488C).", "single points in HSE06, then DD-PBE0, with the search for lower states, in our DFT code, 9 runs (123 atoms): 17 to 52 s each on one H100.", "the free atom in r²SCAN, in our DFT code (1 atoms): 50 s on 8 vCPUs (AMD EPYC).", "the free atom in r²SCAN+rVV10, in our DFT code (1 atoms): 84 s on 8 vCPUs (AMD EPYC).", "the free atom in PBEsol, in our DFT code (1 atoms): 26 s on 8 vCPUs (AMD EPYC).", "the free atom in HSE06, in our DFT code (1 atoms): 40 s on 8 vCPUs (AMD EPYC).", "the free atom in DD-PBE0, in our DFT code (1 atoms): 37 s on 8 vCPUs (AMD EPYC).", "the guest's own crystal, relaxed in r²SCAN, in our DFT code (2 atoms): 26 s on 8 vCPUs (AMD EPYC).", "the guest's own crystal, relaxed in r²SCAN+rVV10, in our DFT code (2 atoms): 35 s on 8 vCPUs (AMD EPYC).", "the guest's own crystal, relaxed in PBEsol, in our DFT code (2 atoms): 16 s on 8 vCPUs (AMD EPYC)."]}